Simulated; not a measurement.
{"property": "capture of carriers at a defect's level", "host": "4H-SiC", "formula": "SiC", "space_group": "P6_3mc", "defect": "O on a site of C next to an interstitial N", "symbol": "O_C–N_i", "level": "(+1/0)", "lies_on": "the hexagonal site of C", "method": "Every value is calculated by DFT, and not measured, in our plane-wave PAW DFT code. Each is under its method's name: the screened hybrid HSE06; DD-r²SCAN, which is r²SCAN with a share of 1/ε∞ = 0.151 of unscreened exact exchange; the middle-range hybrid HISS; or plain r²SCAN, whose gap is too narrow. The cell has 160 sites, on r²SCAN's lattice, with a shifted 2×2×2 k-mesh and smooth cutoffs centred on 510 eV (HSE06 and HISS) and 540 eV (DD-r²SCAN and r²SCAN). Each charge's start came from a search of many sites, shapes and spins in r²SCAN and HSE06, on an earlier build. HSE06 relaxed those starts. To find two states that a downhill path joins, one charge's structure is then given the other charge and relaxed. Each method relaxed both states at those spins, and followed each along the line through the minima, with closed shells kept unpolarised. Lower electronic states were searched for at both minima's structures, and not at the other points. The points take a looser SCF tolerance than the default, which moved a test's energy by under 0.2 meV. Where the carrier leaves its orbital on the defect, the difference of the two curves is extended as a straight line. Levels have Kumagai and Oba's correction (Phys. Rev. B 89, 195205), and count from that method's own band edges. The ions beyond the cell are added, as a second vibration that a point charge displaces, to the relaxation energies, Huang–Rhys factors, light, barriers and cross-sections. Cross-sections follow Alkauskas, Yan and Van de Walle (Phys. Rev. B 90, 075202), on each method's anharmonic curves. All take HSE06's electron–phonon coupling with the bands within 26 meV of the edge, uncorrected for the cell's charge, and a point charge's Sommerfeld factor at HSE06's harmonic mean mass. That analysis is by our own code. There is no spin–orbit coupling, dispersion term, vibrational entropy or narrowing of the gap by vibrations.", "lab_check": {"result": "This kind missed most of the marks that were set before it was compared with measurements. Only its levels passed. The figures are HSE06's, mostly for Si, Ge and GaN, and no gate oxide or silicon nitride was checked.", "levels": "Passed in HSE06 and DD-r²SCAN, and missed in the other two. 55 of 57 were found, and missed by 0.13 eV on average (10% of the gap), and by up to 0.67. DD-r²SCAN's missed by 0.13, HISS's by 0.18 and r²SCAN's by 0.28. Differences within a host missed by 0.14 eV, which is 90% of their mean size, though those over 0.2 eV had the right sign in 93% of pairs. The only three in oxides (Ga₂O₃ and ZnO) were all about 0.4 eV too shallow (34 to 71% of their depth). HSE06's gaps of GaN and AlN are 8% too narrow, and the other hybrids' 5 to 16% too wide. Oxides' gaps may be further off.", "relaxation_energies": "Missed. 20 were too large by 0.17 eV on average (53% of the measured mean), as an offset and not a factor, and the other hybrids' were larger still. In GaN about 0.07 eV of that comes from how the measured ones are defined. Changes within a host were good to 28%, and those over 0.1 eV had the right sign in 96% of pairs. Ten phonon energies were 37% too low, largely as they leave out the ions beyond the cell.", "light": "Missed. All 16 energies were too low, by 0.45 eV on average (17%; DD-r²SCAN's missed by 12% and HISS's by 11%) and by up to 1.3 in ZnO, though changes over 0.2 eV within a host all had the right sign. Ten widths in GaN were within 11% on average, but their order was unreliable.", "cross_sections": "Missed badly. 30 of 44 got a value. The 16 that release under three times their relaxation energy were off by a median factor of 10, and by up to 10⁵. The other 14 were off by a median factor of about 6,000, and by up to 10¹⁰ or more, nearly all too low, as were all 7 at attractive centres.", "barriers": "Missed. The cross-sections' own had a value for only 11, which missed by 0.02 eV on average, or as much as their size. Of the 16 classical barriers on the curves, 8 were under 0.1 eV, and the rest were 0.12 to 2.3 eV. So a high barrier or a small cross-section here doesn't show that the real capture is slow."}, "known_error": "A random sample, of 69 levels of 25 defects, was repeated in HSE06 in a cell about twice as large, at one k-point. In gaps over 2 eV the levels moved by 0.3% of the gap on average, the relaxation energies by 1.5% of their mean and the barriers by 5% of theirs. In narrower gaps those were 1.3%, 7% and 27%, the last mostly in a few cases. Cross-sections typically moved under twofold, but at worst by over 10⁵ (in Ge). By the later, fuller set of those repeats, about one in nine distances between the minima, and one in seven Huang–Rhys factors, moved by 10% or more. Searching 26 crossings in all coordinates changed their barriers by about 20% of their mean, and lowered 5 by over 0.1 eV. In a small cell, VASP's HSE06 repeated 172 sums of the two relaxation energies to 0.3% of their mean in the wider gaps, and to 0.5% in the narrower. In one more it ended in another electronic state, and was 55% higher. A barrier that rests on an extended curve is rough. Searching 61 defects again, with three times the random moves, found a lower state at 7 of their 183 stable charges (4%).", "definitions": "Q is the mass-weighted distance along the straight line from the higher charge's minimum (x = 0) to the lower's (x = 1). A charge's relaxation energy is its energy at the other's structure above its own minimum. Its phonon energy is from the cell's curvature along Q about that minimum, and its Huang–Rhys factor counts the phonons in its relaxation. A barrier on the curves is the least classical energy at which the two states meet, with the carrier at its band's edge. Tunnelling or a crossing off the line can make a real activation energy far lower, and a repulsive centre's field adds to it. Marcus's is (released − λ)²/4λ, for the mean relaxation energy λ, where the two are within twofold. A capture is inverted if it releases more than the final charge's relaxation energy. Light's energies are vertical ones, between the level and that band's edge. They're given where they lie in the gap and both charges keep the carrier on the defect, and don't show that it glows. A width is at half height, for a Gaussian. It takes one vibration along the line for all those in the cell, and so is narrower than they would give wherever soft and stiff ones both take part. A cross-section is for direct capture by many phonons alone, into one final structure, and is the coefficient over √(3kT/m), with the density-of-states mass. It leaves out capture through excited or hydrogen-like states, other vibrations, Auger capture and light, so a real one can be far larger. The carrier is taken to be in its band, though many oxides trap holes by themselves. A host's atom between the sites, with an empty site beside it, has sometimes just swung aside by about 1 Å, with its bonds whole. A small v is a vacancy.", "notes_with_values_in_HSE06_unless_they_name_another_method": ["Some of these results are doubtful; see the notes after them."], "band_gap_eV": {"HSE06": 3.14, "DD-r²SCAN": 3.5, "HISS": 3.68, "r²SCAN": 2.61}, "level_above_valence_band_eV": {"HSE06": 3.05, "DD-r²SCAN": 3.23, "HISS": 3.55}, "distance_between_the_minima_u½Å": {"HSE06": 0.39, "DD-r²SCAN": 0.99, "HISS": 0.94}, "longest_move_of_an_atom_Å": {"HSE06": 0.03, "DD-r²SCAN": 0.15, "HISS": 0.14}, "part_of_each_relaxation_energy_from_ions_beyond_the_cell_eV": 0.09, "states": [{"charge": 1, "net_spin_μB": 0, "structure_in_HSE06": "One O lies 0.74 Å from a 4-fold site of C, with 1 N at 1.40 Å and 2 Si at 1.76 Å. One N lies 0.66 Å from a 4-fold site of C, with 1 O at 1.40 Å and 2 Si at 1.72 to 1.75 Å. Those two atoms are 1.40 Å apart.", "relaxation_energy_eV": {"HSE06": 0.17, "DD-r²SCAN": 0.53, "HISS": 0.52}, "phonon_energy_meV": {"HSE06": 66, "DD-r²SCAN": 63, "HISS": 65}, "Huang_Rhys_factor": {"HSE06": 1.9, "DD-r²SCAN": 7.8, "HISS": 7.3}}, {"charge": 0, "net_spin_μB": 1, "structure_in_HSE06": "One O lies 0.75 Å from a 4-fold site of C, with 1 N at 1.40 Å and 2 Si at 1.78 to 1.79 Å. One N lies 0.65 Å from a 4-fold site of C, with 1 O at 1.40 Å and 2 Si at 1.72 to 1.75 Å. Those two atoms are 1.40 Å apart.", "relaxation_is_a_rough_one_from_an_extended_curve_in": "DD-r²SCAN and HISS", "relaxation_energy_eV": {"HSE06": 0.13, "DD-r²SCAN": 0.24, "HISS": 0.2}, "phonon_energy_meV": {"HSE06": 56, "DD-r²SCAN": 43, "HISS": 39}, "Huang_Rhys_factor": {"HSE06": 1.5, "DD-r²SCAN": 4.3, "HISS": 3.6}}], "electron_capture": {"reaction": "O_C–N_i(+1) + e⁻ → O_C–N_i(0)", "centre": "attractive", "energy_released_eV": {"HSE06": 0.09, "DD-r²SCAN": 0.28, "HISS": 0.13}, "barrier_rests_on_an_extended_curve_in": "DD-r²SCAN and HISS", "barrier_on_the_curves_eV": {"HSE06": 0.0, "DD-r²SCAN": 0.0, "HISS": 0.01}, "Marcus's_barrier_eV": {"HSE06": 0.01}, "absorbed_light_that_frees_the_carrier_eV": {"HSE06": 0.26, "DD-r²SCAN": 0.81, "HISS": 0.65}, "no_cross_section": "No usable electron–phonon coupling was obtained."}, "hole_capture": {"reaction": "O_C–N_i(0) + h⁺ → O_C–N_i(+1)", "centre": "neutral", "energy_released_eV": {"HSE06": 3.05, "DD-r²SCAN": 3.23, "HISS": 3.55}, "barrier_rests_on_an_extended_curve_in": "HSE06, DD-r²SCAN and HISS", "barrier_on_the_curves_eV": {"HSE06": "over 2.5", "DD-r²SCAN": 2.38, "HISS": "over 2.5"}, "Marcus's_barrier_eV": {"HSE06": "over 2.5"}, "emitted_light_eV": {"HSE06": 2.88, "DD-r²SCAN": 2.69, "HISS": 3.04}, "its_width_at_0_K_eV": {"HSE06": 0.3, "DD-r²SCAN": 0.52, "HISS": 0.54}, "doubts_on_the_cross_section": "In HSE06 the capture releases over three times its relaxation energy, where one vibration gives far too little, and other routes usually take over. The coupling along the line is very weak, as it is where symmetry forbids it, so other vibrations, or a band just past the edge, may carry the capture.", "direct_multiphonon_cross_section_at_300_K_cm²": {"HSE06": "under 1e-24", "DD-r²SCAN": "under 1e-24", "HISS": "under 1e-24"}, "in_HSE06": {"coupling_eV_per_u½Å": 0.0015, "coupling_taken_at": "O_C–N_i(0)", "Sommerfeld_factor_at_300_K": 1.0}}, "agreement_between_methods": {"the_level_lies": {"in the gap's upper half": "HSE06, DD-r²SCAN and HISS"}, "the_lower_barrier_on_the_curves_is": {"the electron's": "HSE06, DD-r²SCAN and HISS"}, "the_electron's_capture_is": {"not inverted": "HSE06 and HISS", "inverted": "DD-r²SCAN"}, "the_hole's_capture_is": {"inverted": "HSE06, DD-r²SCAN and HISS"}, "range_of_λ_among_the_hybrids_as_percent_of_its_mean": 80}, "atoms_in_HSE06": {"orbital_that_takes_the_carrier": "By Löwdin's projections at x = 0.5 and one k-point, which can make like atoms differ, it has 9% on Si4 (mostly p) and 8% on Si3 (mostly p), and 30% on the half of the atoms that is furthest from the defect.", "bonds_and_near_distances_that_change_most_Å_from_+1_to_0": ["Si4–O1 1.759 → 1.787", "Si3–O1 1.758 → 1.780", "Si8–C3 1.930 → 1.917", "C1–Si7 1.924 → 1.912", "Si5–C4 1.878 → 1.889", "Si6–C2 1.926 → 1.915"], "columns": "atom | place at x = 0, in Å from the defect's middle | move to x = 1, in Å | moments at x = 0 and 1, in μB | Bader charges likewise", "nearest_atoms": ["O1 | 0.00 0.57 0.41 | 0.00 0.01 0.01 | 0.00 0.01 | -1.24 -1.22", "N1 | 0.00 -0.57 -0.41 | 0.00 0.01 0.01 | 0.00 0.01 | -1.34 -1.36", "Si1 | 0.00 -0.15 -2.08 | 0.00 0.00 0.01 | 0.00 0.00 | 2.95 2.95", "Si2 | 0.00 -2.03 0.56 | 0.00 0.01 0.01 | 0.00 0.03 | 2.95 2.94", "Si3 | 1.67 1.03 0.74 | 0.02 0.01 0.01 | 0.00 0.07 | 2.95 2.90", "Si4 | -1.66 1.02 0.74 | -0.03 0.01 0.01 | 0.00 0.08 | 2.95 2.89", "C1 | -3.01 -0.04 0.01 | -0.01 0.00 -0.01 | 0.00 0.01 | -2.83 -2.86", "C2 | 3.02 -0.03 0.02 | 0.01 0.00 0.00 | 0.00 0.01 | -2.83 -2.86", "C3 | 0.00 -1.79 2.44 | 0.00 -0.01 0.00 | 0.00 0.01 | -2.83 -2.86", "Si5 | -3.11 1.76 3.19 | 0.00 0.00 -0.02 | 0.00 0.03 | 2.86 2.85", "Si6 | 4.61 0.85 0.63 | -0.01 0.00 0.00 | 0.00 0.02 | 2.85 2.84", "Si7 | -4.61 0.85 0.63 | 0.01 0.00 0.00 | 0.00 0.03 | 2.85 2.84", "Si8 | 0.00 -3.59 3.12 | 0.00 0.00 -0.01 | 0.00 0.01 | 2.83 2.83", "C4 | -3.09 1.74 5.06 | 0.00 0.00 -0.01 | 0.00 0.01 | -2.86 -2.86"]}, "curves_in_HSE06": {"columns": "x | Q in u½Å | the cell's energy in eV above its own minimum, of O_C–N_i(+1) | of O_C–N_i(0). Brackets mark a point that the curve leaves out, as one charge's electrons are changing their state there or before it, and a dash one that wasn't obtained.", "points": ["-5.71 | -2.21 | 2.605 | –", "-4.21 | -1.63 | 1.404 | (1.543)", "-2.77 | -1.07 | 0.603 | (0.745)", "-1.35 | -0.52 | 0.141 | (0.262)", "0.00 | 0.00 | 0.000 | 0.042", "0.25 | 0.10 | 0.005 | 0.026", "0.50 | 0.19 | 0.019 | 0.016", "0.75 | 0.29 | 0.043 | 0.004", "1.00 | 0.39 | 0.077 | 0.000", "2.49 | 0.96 | 0.473 | 0.140", "4.09 | 1.58 | 1.263 | 0.601", "5.70 | 2.21 | 2.440 | 1.402", "7.39 | 2.86 | (4.065) | 2.603"]}, "host_crystal": {"primitive_cell_Å": ["3.0779 0.0000 0.0000", "-1.5390 2.6655 0.0000", "0.0000 0.0000 10.0772"], "supercell_matrix": [[0, 4, 0], [2, -1, -1], [-5, -2, 0]], "nearest_image_Å": 12.3, "means_over_directions_in_r²SCAN": {"optical_permittivity": 6.64, "static_permittivity": 10.0, "mean_longitudinal_optical_phonon_meV": 121}, "masses_of_one_band_and_valley_in_HSE06": {"electron": {"density_of_states": 0.35, "harmonic_mean": 0.34}, "hole": {"density_of_states": 1.6, "harmonic_mean": 0.68}}}, "notes_on_the_results": {"notes_with_values_in_HSE06_unless_they_name_another_method": ["The search for starts, in HSE06 or r²SCAN, met a state well under its own lowest O_C–N_i(+1), at this charge or another, in which the host had rearranged further or another defect had formed. That state wasn't taken as a start.", "This O_C–N_i(0) lies 0.89 eV above the lowest that was found at that charge, which lies on the quasi-cubic site of C. The level between the two charges' lowest states, which needs a change of site, is at 2.16 eV from the valence band's edge.", "The search for starts, in HSE06 or r²SCAN, met a state well under its own lowest O_C–N_i(0), at this charge or another, in which the host had rearranged further or another defect had formed. That state wasn't taken as a start.", "In HSE06 the carrier's orbital reaches across much of the cell, so its values may depend on the cell's size.", "In r²SCAN a carrier spread over the cell on relaxing, so there are no values."]}, "run_times": ["HSE06 relaxation and search for lower electronic states in our DFT code, 4 runs (161 atoms): 24 to 42 s each on one H100.", "HSE06 in our DFT code: both charges' relaxations, the points of both curves, and the searches for lower electronic states (161 atoms): 231 s on one H100.", "HSE06 relaxation of the perfect supercell, and band edges in the primitive cell, in our DFT code (160 atoms): 17 s on one H200.", "HSE06 electron–phonon couplings with the band edges in our DFT code (161 atoms): 102 s on one H100.", "DD-r²SCAN in our DFT code: both charges' relaxations, the points of both curves, and the searches for lower electronic states (161 atoms): 327 s on one H100.", "DD-r²SCAN relaxation of the perfect supercell, and band edges in the primitive cell, in our DFT code (160 atoms): 22 s on one H200.", "HISS in our DFT code: both charges' relaxations, the points of both curves, and the searches for lower electronic states (161 atoms): 268 s on one H100.", "HISS relaxation of the perfect supercell, and band edges in the primitive cell, in our DFT code (160 atoms): 24 s on one H200.", "r²SCAN in our DFT code: both charges' relaxations, the points of both curves, and the searches for lower electronic states (161 atoms): 1,238 s on 32 vCPUs (Intel Xeon 6975P-C).", "r²SCAN relaxation of the perfect supercell, and band edges in the primitive cell, in our DFT code (160 atoms): 27 s on 32 vCPUs (AMD EPYC)."]}